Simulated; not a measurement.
{"fragment": "CH3Br", "formula": "CH3Br", "face": "TiSi(210)", "about": "Part of a network of reactions for the thermal atomic layer deposition of TiSi on itself. The slab was cut from the crystal at rev-vdW-DF2's lattice (a = 6.520, b = 3.632, c = 4.994 Å), and is 8.2 Å thick, with its lowest 56% of atoms held and Si outermost. In rev-vdW-DF2 it had the lowest surface energy of 38 endings of 9 low-index faces that aren't polar, each in its smallest cell, at chemical potentials midway between those of the film's equilibria with its two neighbouring solids. In rev-vdW-DF2's tests of this slab with Cl, CO and an adatom, a finer k-mesh than the energies' moved an energy of adsorption by up to 0.005 eV (0.3%), a wider cell (where the site was the same) by 0.006 eV (0.4%), and more held layers by 0.03 eV (1.6%), where the percentages are of those energies' mean size.", "method": "Plane-wave PAW DFT. rev-vdW-DF2 made the structures and vibrations, from starts that learned potentials proposed, and r²SCAN+rVV10, optB88-vdW and RPBE are single points on those structures. optB88-vdW is close kin to rev-vdW-DF2, so their agreement shows little, and RPBE has no dispersion, so it binds large fragments too weakly. A star marks what is adsorbed. Each fragment is alone in its cell on a clean face, where a film that grows is crowded and rough. Energies are electronic, with no zero-point energy unless they say so. The slab is Ti32Si32, with its lowest 36 atoms held, in a cell of 0.97 nm² by 25 Å, with a dipole correction. Its k-mesh is 2×2 shifted for structures and 3×3 shifted for energies, which are extrapolated from a Gaussian smearing of 0.2 eV. Each energy had a search for lower electronic states. rev-vdW-DF2's also tested for a magnet, and the other methods have spin only where it found one. Free molecules and solids were relaxed in rev-vdW-DF2 too, in cells and meshes of their own, and each method has one cutoff for them and the slab. Atoms count as bonded within 1.22 times the sum of their covalent radii plus 0.1 Å, and hollows of different stacking aren't told apart. Wavenumbers are with the slab held still, so by the reduced mass the stretch of a bond to one of its atoms is too low, by up to about half where that atom is much the lighter.", "search": "The learned potential PET-MAD relaxed 40 starts, which were made by docking it at random sites. It then tried 16 changes to the lowest. Another learned potential relaxed 96 more starts. DFT relaxed 4 of the proposed structures.", "known_errors": ["Against 9 binding energies of H, O and small molecules on Ru, Rh and Ir, derived from measurements, the mean absolute error was 0.33 eV (29% of the mean size) in rev-vdW-DF2, 0.49 (43%) in r²SCAN+rVV10, 0.33 (29%) in optB88-vdW and 0.29 (25%) in RPBE. In rev-vdW-DF2, all of them were too strong. RPBE's error is mostly that of NH₃ and two alkanes, which it binds too weakly or not at all. In rev-vdW-DF2, 7 differences between them of over 0.2 eV (0.61 on average) were 25% off, and 100% had the right sign. So rev-vdW-DF2 missed our pass mark (0.2 eV and 25%, with differences under 50% off and 85% right in sign). Trends between faces are barely tested. No measured case had a halogen, a precursor or a large ligand, or was on Mo or a compound.", "A random 75 early fragments were searched again, about three times as hard and from another seed. In rev-vdW-DF2 that found a state over 0.1 eV lower (3% of a mean formation energy) in 6 of them, by at most 0.8 eV. The larger ones among them had had about 50 to 65 starts on PET-MAD, where later ones have 112."], "adsorption_energy_eV": {"reaction": "CH3Br(g) → CH3Br*", "rev-vdW-DF2": -0.8, "r²SCAN+rVV10": -0.84, "optB88-vdW": -0.84, "RPBE": -0.22, "range": "0.62 eV, 92% of their mean size (0.04 eV without RPBE)", "signs": "agree"}, "formation_energy_eV": {"reaction": "CH4(g) + HBr(g) → CH3Br* + H2(g)", "rev-vdW-DF2": -0.04, "r²SCAN+rVV10": 0.01, "optB88-vdW": -0.11, "RPBE": 0.62, "range": "0.73 eV, 374% of their mean size (0.12 eV without RPBE)", "signs": "differ, but only by RPBE's"}, "desorption": {"about": "Whole, by detailed balance with an ideal gas, assuming that every collision sticks with no barrier, on 15 sites a nm². It may react sooner. The adsorbate's atoms vibrate harmonically on a rigid slab, with imaginary modes and those under 50 cm⁻¹ raised to that, which understates the entropy of what is loosely bound.", "°C": [200, 300, 400], "rev-vdW-DF2_zero_point_change_on_adsorbing_eV": 0.02, "free_energy_of_adsorption_at_10_Pa_eV": {"rev-vdW-DF2": [0.32, 0.54, 0.75], "r²SCAN+rVV10": [0.28, 0.5, 0.72], "optB88-vdW": [0.28, 0.5, 0.72], "RPBE": [0.9, 1.12, 1.34]}, "log10_rate_constant_per_s": {"rev-vdW-DF2": [7.3, 8.6, 9.5], "r²SCAN+rVV10": [6.9, 8.3, 9.2], "optB88-vdW": [6.9, 8.3, 9.2], "RPBE": [13.5, 13.7, 13.8], "range": [6.6, 5.4, 4.6], "range_without_RPBE": [0.4, 0.3, 0.3]}}, "in_rev-vdW-DF2": {"bonded": "Br to 1 Ti", "bonds_to_the_slab_Å": {"Br5–Ti(s)": [2.68]}, "own_bonds_Å": {"C1–H2": 1.09, "C1–H3": 1.09, "C1–H4": 1.09, "C1–Br5": 1.99}, "bader_charge_e": -0.04, "bader_charges_e": {"C1": -0.03, "H2": 0.06, "H3": 0.06, "H4": 0.05, "Br5": -0.18}, "work_function_eV": {"clean": 4.59, "with_it": 3.93}, "d_band_centre_of_the_bonded_atoms_when_clean_eV": 0.99, "largest_move_of_a_slab_atom_Å": 0.11, "wavenumbers_cm-1": "31 47 64 102 123 143 510 907 910 1246 1398 1408 2973 3090 3102", "poses_and_their_eV_above_it_on_the_structures_mesh": [["Br to 1 Ti", 0.0], ["Br to 1 Ti", 0.03]], "structure_Å": "C1 0.00 0.00 3.15; H2 0.52 0.94 2.96; H3 0.48 -0.84 2.63; H4 -0.16 -0.20 4.21; Br5 -1.81 0.18 2.33; Ti(s) -1.56 0.59 -0.30"}, "run_times": ["a search for a fragment's poses with the learned potential PET-MAD (69 atoms): 189 s on 16 vCPUs (Intel Xeon).", "relaxations with a learned potential, and not DFT (69 atoms): 17 s on one shared H100.", "rev-vdW-DF2 relaxation of a slab, 5 runs (64 to 69 atoms): 52 to 605 s each on 16 vCPUs (AMD EPYC, Intel Xeon).", "rev-vdW-DF2 single point on a slab, with a search for lower electronic states, 3 runs (64 to 69 atoms): 60 to 227 s each on 16 vCPUs (AMD EPYC, Intel Xeon).", "r²SCAN+rVV10 single point on a slab, with a search for lower electronic states, 2 runs (64 to 69 atoms): 278 to 346 s each on 16 vCPUs (Intel Xeon).", "optB88-vdW single point on a slab, with a search for lower electronic states, 2 runs (64 to 69 atoms): 44 to 72 s each on 16 vCPUs (AMD EPYC, Intel Xeon).", "RPBE single point on a slab, with a search for lower electronic states, 2 runs (64 to 69 atoms): 28 to 32 s each on 16 vCPUs (AMD EPYC, Intel Xeon).", "rev-vdW-DF2 force constants of an adsorbate by finite differences in the DFT code (69 atoms): 341 s on 16 vCPUs (AMD EPYC)."]}